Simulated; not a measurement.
{"formula": "Y4O4Se3", "space_group": "Amm2", "property": "Bader charges", "method": {"name": "r²SCAN, with Bader's analysis of the density", "program": "our DFT code", "known_error": "In our tests on over 100 crystals, our DFT code's and VASP's mean charges of an element differed by 0.01 e in the median, and by about 0.3 e at most, in perchlorates, where our DFT code's match a calculation with all the electrons."}, "notes": ["Sites are numbered by element in the order of the structure's list, and are given only where an element's atoms differ by 0.05 e or more.", "A Bader charge is not an oxidation state: in a salt it's usually smaller, and in an alloy it also counts how the atoms share the space.", "Our own script averages the atoms' charges, and gives any maximum of the density on a bond between two like atoms of a non-metal or metalloid to those atoms.", "The remaining notes are on the crystal's structure and ground state.", "The gap in r²SCAN is typically 20 to 30% too narrow, by our tests."], "structure": {"cell": {"a": 8.306, "b": 3.843, "c": 12.414}, "sites": [["Y", "2a", 0, 0, 0], ["Y", "2b", 0.5, 0, 0.016], ["Y", "4c", 0.2378, 0, 0.676], ["O", "2a", 0, 0, 0.5861], ["O", "2b", 0.5, 0, 0.6126], ["O", "4c", 0.2451, 0, 0.0816], ["Se", "2a", 0, 0, 0.3105], ["Se", "4c", 0.3521, 0, 0.3504]], "relaxed_in": "r²SCAN", "starting_structure": "a calculated one from the Alexandria database"}, "values": {"mean_charges_e": {"Y": 2.16, "O": -1.44, "Se": -0.96}, "charges_of_unlike_sites_e": {"Se1": -1.24, "Se2": -0.82}, "mean_basin_volumes_Å3": {"Y": 13.5, "O": 14.0, "Se": 29.4}}, "ground_state": {"method": "r²SCAN", "program": "our DFT code", "energy_above_hull_meV_per_atom": 1, "magnetic_order": "none"}, "run_times": {"this_property": ["Our DFT code, r²SCAN single point with Bader charges (11 atoms, 240 k-points): 26 s on 4 vCPUs (AMD EPYC)."]}}